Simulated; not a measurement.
{"formula": "Ba4BiInO8", "space_group": "Cmmm", "property": "lattice thermal conductivity", "of": {"temperature_K": 300}, "method": {"name": "harmonic phonons by finite displacements in r²SCAN", "program": "Our DFT code for the forces and phonopy 4.13 for the interpolation, with our own scripts for the force constants and sums", "known_error": "In our tests of r²SCAN, 11 of 136 crystals with a measured structure had an imaginary mode, and in 7 crystals whose lowest mode was at 20i to 73i cm⁻¹, VASP's lay within 9 cm⁻¹ of it."}, "notes": ["The vibrations are calculated without spin–orbit coupling, which can shift them with such heavy atoms.", "The remaining notes are on the crystal's structure and ground state.", "The gap of an oxide of Zn, Cd, In or tetravalent Sn in r²SCAN is often half the real one."], "caution": "Some of these results are doubtful; see the notes after them.", "structure": {"cell": {"a": 6.022, "b": 13.324, "c": 6.026}, "sites": [["Ba", "4i", 0, 0.3556, 0], ["Ba", "4j", 0, 0.1472, 0.5], ["Bi", "2a", 0, 0, 0], ["In", "2c", 0.5, 0, 0.5], ["O", "4i", 0, 0.1596, 0], ["O", "4j", 0, 0.3395, 0.5], ["O", "8o", 0.2465, 0, 0.2436]], "relaxed_in": "r²SCAN", "starting_structure": "a calculated one, made by putting other elements into a structure from the Materials Project or the Crystallography Open Database and relaxing it with the learned potential PET-OMat"}, "values": {"conductivity_W_per_m_K": null}, "ground_state": {"method": "r²SCAN", "program": "our DFT code", "energy_above_hull_meV_per_atom": 0, "magnetic_order": "none"}, "notes_on_the_results": {"notes": ["No conductivity was calculated, since the Boltzmann equation needs every phonon to be real.", "There are imaginary modes at 1 of the 6 wavevectors that were calculated. The lowest calculated mode is 20i cm⁻¹ at Γ. It has 58% of its kinetic energy on O and 42% on Ba, and moves the atoms mostly along c. O moves furthest. So the crystal would probably distort at 0 K, unless zero-point motion prevents it. Heat can make such a structure stable, which harmonic phonons can't show."]}, "run_times": {"this_property": ["Our DFT code, r²SCAN single point, 65 runs: from 10 s (14 atoms, 128 k-points) to 29 s (28 atoms, 64 k-points) on 16 vCPUs (AMD EPYC), summing to 23 min.", "Our DFT code, r²SCAN DFPT permittivity and Born charges with their ground state (14 atoms, 72 k-points, further k-points of its own for the field's response): 18 s on 16 vCPUs (AMD EPYC).", "phonopy, phonon spectrum and thermal properties from given force constants (14 atoms): 4 s on 4 vCPUs (AMD EPYC).", "phonopy, phonon density of states from given force constants (14 atoms): 2 s on 4 vCPUs (AMD EPYC).", "Together these used 6.2 vCPU-hours."]}}